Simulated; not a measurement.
{"formula": "K3LiNp2S6", "space_group": "C2/m", "property": "Bader charges", "method": {"name": "r²SCAN+rVV10, with Bader's analysis of the density", "program": "our DFT code", "known_error": "In our tests on over 100 crystals, our DFT code's and VASP's mean charges of an element differed by 0.01 e in the median, and by about 0.3 e at most, in perchlorates, where our DFT code's match a calculation with all the electrons."}, "notes": ["A Bader charge is not an oxidation state: in a salt it's usually smaller, and in an alloy it also counts how the atoms share the space.", "Our own script averages the atoms' charges, and gives any maximum of the density on a bond between two like atoms of a non-metal or metalloid to those atoms.", "The values leave out spin–orbit coupling.", "The remaining notes are on the crystal's structure and ground state.", "A partly filled 5f shell has several states in r²SCAN, and a calculation can end in one that is up to 0.1 eV per atom above the lowest, with another gap and another ranking of the magnetic orders.", "The ground state's moments on neptunium are the spins alone, without the orbital moments that spin–orbit coupling brings. The real moments on neptunium, and their order, may be quite different, or they may vanish.", "r²SCAN puts the filled 5f levels of neptunium too high and the empty ones too low, so the real gap may be much wider than r²SCAN's.", "With spin–orbit coupling a gap in r²SCAN+rVV10 is usually too narrow, so it needn't be nearer the real one than the gap without.", "r²SCAN+rVV10 can choose the wrong magnetic order, or give one to a crystal that really has none."], "values": {"mean_charges_e": {"K": 0.8, "Li": 0.92, "Np": 2.06, "S": -1.24}, "mean_basin_volumes_Å3": {"K": 20.8, "Li": 4.3, "Np": 19.2, "S": 33.3}}, "structure": {"cell": {"a": 6.981, "b": 12.101, "c": 7.578, "beta": 107.7}, "sites": [["K", "2a", 0, 0, 0], ["K", "4g", 0, 0.341, 0], ["Li", "2d", 0, 0.5, 0.5], ["Np", "4h", 0, 0.1672, 0.5], ["S", "4i", 0.2211, 0, 0.6996], ["S", "8j", 0.2418, 0.3259, 0.704]], "relaxed_in": "r²SCAN+rVV10", "starting_structure": "a calculated one from the Alexandria database"}, "ground_state": {"method": "r²SCAN+rVV10", "program": "our DFT code", "energy_above_hull_meV_per_atom": 1, "magnetic_order": "antiferromagnetic"}, "run_times": {"this_property": ["Our DFT code, r²SCAN+rVV10 single point with Bader charges (24 atoms, 90 k-points, spin-polarised): 7.5 min on 16 vCPUs (AMD EPYC)."]}}